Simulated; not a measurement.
{"formula": "SrMg2In9", "space_group": "P4/mmm", "property": "plasma frequency and Fermi velocity", "method": {"name": "r²SCAN", "program": "The DFT code and BoltzTraP2 26.3.1", "known_error": "In our tests on 28 metals, its plasma frequencies missed the measured ones by 13% in the median and were mostly too high, most of all in the magnets Fe and FeSn, at 1.7 and 2.6 times the measured."}, "notes": ["BoltzTraP2 interpolated the bands from 8120 irreducible k-points. The sums over the Fermi surface are at 300 K, without spin–orbit coupling. The plasma frequency is Drude's, unscreened. All electrons are taken to have one mean free path λ, which isn't calculated. Correlations that make electrons heavier are left out."], "values": {"plasma_frequency_eV": 6.48, "rms_fermi_velocity_1e5_m_per_s": 9.75, "resistivity_times_mean_free_path_1e-16_ohm_m2": 12.1, "lowest_plasma_frequency_eV": 5.69, "highest_plasma_frequency_eV": 6.84, "resistivity_times_mean_free_path_along_best_axis_1e-16_ohm_m2": 11.2, "resistivity_times_mean_free_path_along_worst_axis_1e-16_ohm_m2": 14.5}, "structure": {"cell": {"a": 4.69, "c": 13.938}, "sites": [["Sr", "1a", 0, 0, 0], ["Mg", "2g", 0, 0, 0.3376], ["In", "1c", 0.5, 0.5, 0], ["In", "2e", 0, 0.5, 0.5], ["In", "2h", 0.5, 0.5, 0.3375], ["In", "4i", 0, 0.5, 0.1812]], "relaxed_in": "r²SCAN", "starting_structure": "a calculated one from the Alexandria database"}, "ground_state": {"method": "r²SCAN", "program": "dft", "energy_above_hull_meV_per_atom": 53, "magnetic_order": "none"}, "notes_on_the_results": {"notes": ["The plasma frequency is 6.84 eV in the ab plane and 5.69 along c, with a root mean square of 6.48. On their own k-mesh, these sums have 0.43 states per eV and atom at the Fermi level.", "The resistivity times λ is 11.2 × 10⁻¹⁶ Ω m² in the ab plane and 14.5 along c, with a harmonic mean of 12.1."]}, "run_times": {"this_property": ["r²SCAN single point with band energies (12 atoms, 144 k-points, bands at 40 k-points): 34 s on 4 vCPUs (Intel Xeon).", "r²SCAN single point with band energies, 17 runs (12 atoms, 144 k-points): from 7 s (bands at 84 k-points) to 79 s (bands at 1,624 k-points) on 16 vCPUs, summing to 12 min.", "BoltzTraP2, band interpolation and Boltzmann transport, 6 runs (12 atoms): from 9 s (9 bands, 40 irreducible k-points) to 1.7 min (10 bands, 2,940 irreducible k-points) on 4 vCPUs (AMD EPYC), summing to 3.1 min.", "BoltzTraP2, band interpolation and Boltzmann transport (12 atoms, 10 bands, 8,120 irreducible k-points): 7.4 min on 32 vCPUs (AMD EPYC).", "Together these used 7.3 vCPU-hours."]}}